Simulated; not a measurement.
{"material": "Al₀.₄₃₇₅Ga₀.₅₆₂₅N/Al₀.₈₇₅Ga₀.₁₂₅N on AlN(0001)", "family": "junctions of wurtzite nitrides and oxides", "design": {"substrate": "AlN", "face": "0001", "first": "Al0.4375Ga0.5625N", "second": "Al0.875Ga0.125N"}, "junction": "Al₀.₄₃₇₅Ga₀.₅₆₂₅N/Al₀.₈₇₅Ga₀.₁₂₅N on AlN(0001)", "substrate": "AlN", "face": "0001", "method": "VASP. Each layer is strained to the substrate's lattice and relaxed in r²SCAN+rVV10. Its band edges are HSE06's, plus the shift that spin–orbit coupling gives the valence edge in r²SCAN. A superlattice of the two, relaxed in r²SCAN, lines them up. An alloy's conduction edge is the centre of its lowest unfolded valley.", "check_against_measurements": {"summary": "Against ten measured wurtzite junctions, all with GaN or ZnO as one side, changes in the barrier for holes were worse than predicting none. That comes from ScAlN on GaN, which missed a second-hand value (Jin et al., 2020, as quoted by Lonergan et al., 2026) by 0.79 eV. Our DFT code gives the same barrier within 0.01, and the cause is unchecked. Scandium was left out of these rules after that was seen. The other nine missed by 0.07 on average, where their measured barriers average only 0.11 and none is over 0.25, so they miss the bar too. Of four barriers for electrons, two came out at about half the measured value, and one at over twice it. Larger barriers are unchecked, and the gaps weren't scored.", "properties": {"barrier for electrons": {"bar": "missed, with only four measured junctions against the six needed, which were 0.18 eV off on barriers that average 0.33", "least_change_taken_as_resolved": "0.35 eV"}, "barrier for holes": {"bar": "missed, with an error in a change of 0.25 eV, or 0.09 without one junction with scandium, where predicting no change has 0.17 and the bar is half of that", "least_change_taken_as_resolved": "0.35 eV"}}, "failed": {"barrier for holes, counting one junction with scandium, which was then left out of the family": "an error in a change of 0.25 eV, against a bar of 0.09 and 0.17 for predicting no change"}}, "limits": "The atoms are at rest and the interfaces abrupt. Each layer is taken as coherent and uniform, whether or not it could be grown so. This method's gaps are mostly too small, by up to about 0.3 eV in cubic III–V compounds, 0.5 in cubic II–VI ones and 0.9 in ZnO, so it can close a narrow gap that is really open. On this polar face the layers' polarisation gives them fields. The barriers are the steps at the interfaces, without those. An alloy's small cell can split its top valence bands without any strain, which lifts its valence edge. The small cell also mixes the valleys, so the conduction edge can lie 0.3 eV above the cell's lowest level, and is then uncertain by about 0.1. The line-up is the mean over two cuts of the alloy's cell, of which the first is shown.", "definition": "A barrier is the step in energy that a carrier meets in passing from the first layer into the second, as the mean of the superlattice's two interfaces. For electrons it is the second layer's conduction edge less the first's, and for holes the first layer's valence edge less the second's.", "barriers_eV": {"HSE06": {"electrons": 0.632, "holes": 0.431}, "HSE06 with spin–orbit coupling": {"electrons": 0.632, "holes": 0.43}}, "alignment_as_calculated": "of type I, with both carriers in the first layer", "fields_along_0001_in_the_superlattices_layers_MV_per_cm": [-2.8, 2.4], "first_layer": {"material": "Al0.4375Ga0.5625N", "cell": "one special quasirandom structure of 32 atoms", "unstrained_a_by_Vegards_law_A": 3.147, "mean_strain_in_plane_percent": -1.43, "strain_along_growth_axis_percent": 0.86, "mean_tensile_stress_in_plane_GPa": -6.8, "mean_bond_lengths_A": {"Al–N": 1.88, "Ga–N": 1.931}, "band_gap_eV": {"HSE06": 4.265, "HSE06 with spin–orbit coupling": 4.265}, "HSE06_valleys_above_conduction_edge_eV": {"Γ": [0.0], "U": [1.43, 1.43, 1.43], "K": [1.84], "M": [2.42, 2.45, 2.43]}, "r2SCAN_splitting_of_top_two_valence_bands_by_strain_and_the_cells_low_symmetry_eV": 0.019, "structure_before_relaxing": {"cell_A": [[6.204, 0.0, 0.0], [-3.102, 5.373, 0.0], [0.0, 0.0, 10.266]], "symbols": ["Al", "N", "Al", "N", "Ga", "N", "Ga", "N", "Al", "N", "Al", "N", "Ga", "N", "Ga", "N", "Ga", "N", "Ga", "N", "Al", "N", "Ga", "N", "Ga", "N", "Al", "N", "Ga", "N", "Al", "N"], "positions_A": [[-0.0, 1.791, 1.283], [-0.0, 1.791, 3.208], [1.551, 0.895, 3.85], [1.551, 0.895, 0.642], [-0.0, 1.791, 6.416], [-0.0, 1.791, 8.341], [1.551, 0.895, 8.983], [1.551, 0.895, 5.775], [-1.551, 4.477, 1.283], [-1.551, 4.477, 3.208], [-0.0, 3.582, 3.85], [-0.0, 3.582, 0.642], [-1.551, 4.477, 6.416], [-1.551, 4.477, 8.341], [-0.0, 3.582, 8.983], [-0.0, 3.582, 5.775], [3.102, 1.791, 1.283], [3.102, 1.791, 3.208], [4.653, 0.895, 3.85], [4.653, 0.895, 0.642], [3.102, 1.791, 6.416], [3.102, 1.791, 8.341], [4.653, 0.895, 8.983], [4.653, 0.895, 5.775], [1.551, 4.477, 1.283], [1.551, 4.477, 3.208], [3.102, 3.582, 3.85], [3.102, 3.582, 0.642], [1.551, 4.477, 6.416], [1.551, 4.477, 8.341], [3.102, 3.582, 8.983], [3.102, 3.582, 5.775]]}, "structure_after_relaxing": {"cell_A": [[6.204, 0.0, 0.0], [-3.102, 5.373, 0.0], [0.0, 0.0, 10.266]], "symbols": ["Al", "N", "Al", "N", "Ga", "N", "Ga", "N", "Al", "N", "Al", "N", "Ga", "N", "Ga", "N", "Ga", "N", "Ga", "N", "Al", "N", "Ga", "N", "Ga", "N", "Al", "N", "Ga", "N", "Al", "N"], "positions_A": [[0.005, 1.791, 1.303], [0.034, 1.807, 3.194], [1.549, 0.892, 3.833], [1.519, 0.875, 0.686], [0.009, 1.795, 6.4], [0.004, 1.795, 8.335], [1.555, 0.895, 8.999], [1.586, 0.912, 5.727], [-1.558, 4.476, 1.301], [-1.557, 4.477, 3.206], [-0.006, 3.58, 3.819], [-0.035, 3.564, 0.699], [-1.551, 4.477, 6.401], [-1.583, 4.459, 8.347], [-0.006, 3.583, 9.014], [-0.003, 3.583, 5.703], [3.1, 1.8, 1.299], [3.069, 1.814, 3.239], [4.655, 0.899, 3.855], [4.686, 0.917, 0.667], [3.093, 1.796, 6.402], [3.094, 1.831, 8.302], [4.646, 0.901, 8.983], [4.619, 0.913, 5.798], [1.562, 4.473, 1.297], [1.558, 4.439, 3.243], [3.109, 3.583, 3.849], [3.141, 3.601, 0.603], [1.551, 4.466, 6.41], [1.579, 4.454, 8.363], [3.105, 3.577, 8.979], [3.104, 3.543, 5.734]]}}, "second_layer": {"material": "Al0.875Ga0.125N", "cell": "one special quasirandom structure of 32 atoms", "unstrained_a_by_Vegards_law_A": 3.112, "mean_strain_in_plane_percent": -0.32, "strain_along_growth_axis_percent": 0.25, "mean_tensile_stress_in_plane_GPa": -1.5, "mean_bond_lengths_A": {"Al–N": 1.886, "Ga–N": 1.937}, "band_gap_eV": {"HSE06": 5.328, "HSE06 with spin–orbit coupling": 5.327}, "HSE06_valleys_above_conduction_edge_eV": {"Γ": [0.0], "U": [0.86, 0.86, 0.86], "K": [1.01], "M": [1.7, 1.74, 1.7]}, "r2SCAN_splitting_of_top_two_valence_bands_by_strain_and_the_cells_low_symmetry_eV": 0.08, "structure_before_relaxing": {"cell_A": [[6.204, 0.0, 0.0], [-3.102, 5.373, 0.0], [0.0, 0.0, 10.011]], "symbols": ["Al", "N", "Al", "N", "Al", "N", "Al", "N", "Al", "N", "Al", "N", "Al", "N", "Al", "N", "Al", "N", "Al", "N", "Al", "N", "Ga", "N", "Al", "N", "Al", "N", "Ga", "N", "Al", "N"], "positions_A": [[-0.0, 1.791, 1.251], [-0.0, 1.791, 3.129], [1.551, 0.895, 3.754], [1.551, 0.895, 0.626], [-0.0, 1.791, 6.257], [-0.0, 1.791, 8.134], [1.551, 0.895, 8.76], [1.551, 0.895, 5.631], [-1.551, 4.477, 1.251], [-1.551, 4.477, 3.129], [-0.0, 3.582, 3.754], [-0.0, 3.582, 0.626], [-1.551, 4.477, 6.257], [-1.551, 4.477, 8.134], [-0.0, 3.582, 8.76], [-0.0, 3.582, 5.631], [3.102, 1.791, 1.251], [3.102, 1.791, 3.129], [4.653, 0.895, 3.754], [4.653, 0.895, 0.626], [3.102, 1.791, 6.257], [3.102, 1.791, 8.134], [4.653, 0.895, 8.76], [4.653, 0.895, 5.631], [1.551, 4.477, 1.251], [1.551, 4.477, 3.129], [3.102, 3.582, 3.754], [3.102, 3.582, 0.626], [1.551, 4.477, 6.257], [1.551, 4.477, 8.134], [3.102, 3.582, 8.76], [3.102, 3.582, 5.631]]}, "structure_after_relaxing": {"cell_A": [[6.204, 0.0, 0.0], [-3.102, 5.373, 0.0], [0.0, 0.0, 10.017]], "symbols": ["Al", "N", "Al", "N", "Al", "N", "Al", "N", "Al", "N", "Al", "N", "Al", "N", "Al", "N", "Al", "N", "Al", "N", "Al", "N", "Ga", "N", "Al", "N", "Al", "N", "Ga", "N", "Al", "N"], "positions_A": [[0.008, 1.793, 1.251], [0.006, 1.791, 3.143], [1.551, 0.893, 3.743], [1.551, 0.896, 0.635], [0.003, 1.792, 6.236], [0.034, 1.812, 8.132], [1.551, 0.895, 8.751], [1.551, 0.892, 5.644], [-1.551, 4.479, 1.239], [-1.551, 4.481, 3.133], [-0.004, 3.581, 3.732], [-0.002, 3.58, 0.645], [-1.551, 4.478, 6.247], [-1.551, 4.477, 8.154], [-0.007, 3.579, 8.763], [-0.037, 3.564, 5.622], [3.094, 1.793, 1.251], [3.096, 1.791, 3.143], [4.653, 0.898, 3.729], [4.653, 0.898, 0.707], [3.099, 1.792, 6.236], [3.068, 1.812, 8.132], [4.653, 0.904, 8.773], [4.653, 0.935, 5.626], [1.551, 4.47, 1.249], [1.551, 4.474, 3.148], [3.106, 3.581, 3.732], [3.104, 3.58, 0.645], [1.551, 4.475, 6.242], [1.551, 4.44, 8.191], [3.109, 3.579, 8.763], [3.139, 3.564, 5.622]]}}, "superlattice_before_relaxing": {"cell_A": [[6.204, 0.0, 0.0], [-3.102, 5.373, 0.0], [0.0, 0.0, 30.425]], "symbols": ["Al", "N", "Al", "N", "Ga", "N", "Ga", "N", "Al", "N", "Al", "N", "Ga", "N", "Ga", "N", "Ga", "N", "Ga", "N", "Al", "N", "Ga", "N", "Ga", "N", "Al", "N", "Ga", "N", "Al", "N", "Al", "N", "Al", "N", "Al", "N", "Al", "N", "Ga", "N", "Ga", "N", "Ga", "N", "Al", "N", "Al", "N", "Al", "N", "Al", "N", "Al", "N", "Al", "N", "Al", "N", "Al", "N", "Al", "N", "Al", "N", "Al", "N", "Al", "N", "Ga", "N", "Al", "N", "Al", "N", "Ga", "N", "Al", "N", "Al", "N", "Al", "N", "Al", "N", "Al", "N", "Al", "N", "Al", "N", "Al", "N", "Al", "N"], "positions_A": [[0.005, 1.791, 1.303], [0.034, 1.807, 3.194], [1.549, 0.892, 3.833], [1.519, 0.875, 0.686], [0.009, 1.795, 6.4], [0.004, 1.795, 8.335], [1.555, 0.895, 8.999], [1.586, 0.912, 5.727], [-1.558, 4.476, 1.301], [-1.557, 4.477, 3.206], [-0.006, 3.58, 3.819], [-0.035, 3.564, 0.699], [-1.551, 4.477, 6.401], [-1.583, 4.459, 8.347], [-0.006, 3.583, 9.014], [-0.003, 3.583, 5.703], [3.1, 1.8, 1.299], [3.069, 1.814, 3.239], [4.655, 0.899, 3.855], [4.686, 0.917, 0.667], [3.093, 1.796, 6.402], [3.094, 1.831, 8.302], [4.646, 0.901, 8.983], [4.619, 0.913, 5.798], [1.562, 4.473, 1.297], [1.558, 4.439, 3.243], [3.109, 3.583, 3.849], [3.141, 3.601, 0.603], [1.551, 4.466, 6.41], [1.579, 4.454, 8.363], [3.105, 3.577, 8.979], [3.104, 3.543, 5.734], [0.005, 1.791, 11.569], [0.034, 1.807, 13.46], [1.549, 0.892, 14.099], [1.519, 0.875, 10.952], [-1.558, 4.476, 11.567], [-1.557, 4.477, 13.472], [-0.006, 3.58, 14.085], [-0.035, 3.564, 10.965], [3.1, 1.8, 11.565], [3.069, 1.814, 13.505], [4.655, 0.899, 14.121], [4.686, 0.917, 10.933], [1.562, 4.473, 11.563], [1.558, 4.439, 13.509], [3.109, 3.583, 14.115], [3.141, 3.601, 10.869], [0.008, 1.793, 16.65], [0.006, 1.791, 18.542], [1.551, 0.893, 19.142], [1.551, 0.896, 16.034], [0.003, 1.792, 21.635], [0.034, 1.812, 23.531], [1.551, 0.895, 24.15], [1.551, 0.892, 21.043], [-1.551, 4.479, 16.638], [-1.551, 4.481, 18.532], [-0.004, 3.581, 19.132], [-0.002, 3.58, 16.044], [-1.551, 4.478, 21.646], [-1.551, 4.477, 23.553], [-0.007, 3.579, 24.162], [-0.037, 3.564, 21.021], [3.094, 1.793, 16.65], [3.096, 1.791, 18.542], [4.653, 0.898, 19.128], [4.653, 0.898, 16.106], [3.099, 1.792, 21.635], [3.068, 1.812, 23.531], [4.653, 0.904, 24.172], [4.653, 0.935, 21.025], [1.551, 4.47, 16.648], [1.551, 4.474, 18.547], [3.106, 3.581, 19.132], [3.104, 3.58, 16.044], [1.551, 4.475, 21.642], [1.551, 4.44, 23.59], [3.109, 3.579, 24.162], [3.139, 3.564, 21.021], [0.008, 1.793, 26.668], [0.006, 1.791, 28.56], [1.551, 0.893, 29.16], [1.551, 0.896, 26.051], [-1.551, 4.479, 26.655], [-1.551, 4.481, 28.55], [-0.004, 3.581, 29.149], [-0.002, 3.58, 26.061], [3.094, 1.793, 26.668], [3.096, 1.791, 28.56], [4.653, 0.898, 29.145], [4.653, 0.898, 26.123], [1.551, 4.47, 26.665], [1.551, 4.474, 28.564], [3.106, 3.581, 29.149], [3.104, 3.58, 26.061]]}, "superlattice_after_relaxing": {"cell_A": [[6.204, 0.0, 0.0], [-3.102, 5.373, 0.0], [0.0, 0.0, 30.425]], "symbols": ["Al", "N", "Al", "N", "Ga", "N", "Ga", "N", "Al", "N", "Al", "N", "Ga", "N", "Ga", "N", "Ga", "N", "Ga", "N", "Al", "N", "Ga", "N", "Ga", "N", "Al", "N", "Ga", "N", "Al", "N", "Al", "N", "Al", "N", "Al", "N", "Al", "N", "Ga", "N", "Ga", "N", "Ga", "N", "Al", "N", "Al", "N", "Al", "N", "Al", "N", "Al", "N", "Al", "N", "Al", "N", "Al", "N", "Al", "N", "Al", "N", "Al", "N", "Al", "N", "Ga", "N", "Al", "N", "Al", "N", "Ga", "N", "Al", "N", "Al", "N", "Al", "N", "Al", "N", "Al", "N", "Al", "N", "Al", "N", "Al", "N", "Al", "N"], "positions_A": [[0.004, 1.792, 1.276], [0.035, 1.808, 3.179], [1.55, 0.892, 3.818], [1.517, 0.872, 0.65], [0.011, 1.794, 6.394], [0.005, 1.795, 8.339], [1.556, 0.895, 9.001], [1.586, 0.913, 5.721], [-1.55, 4.478, 1.286], [-1.552, 4.478, 3.198], [-0.006, 3.58, 3.809], [-0.036, 3.563, 0.652], [-1.551, 4.477, 6.39], [-1.583, 4.46, 8.349], [-0.006, 3.584, 9.011], [-0.001, 3.582, 5.701], [3.1, 1.792, 1.28], [3.07, 1.811, 3.229], [4.657, 0.9, 3.843], [4.688, 0.914, 0.632], [3.094, 1.797, 6.393], [3.095, 1.832, 8.305], [4.646, 0.901, 8.984], [4.621, 0.914, 5.796], [1.552, 4.475, 1.285], [1.555, 4.44, 3.238], [3.11, 3.583, 3.83], [3.139, 3.604, 0.627], [1.553, 4.466, 6.403], [1.581, 4.454, 8.367], [3.106, 3.577, 8.981], [3.105, 3.543, 5.726], [0.005, 1.794, 11.576], [0.035, 1.811, 13.474], [1.546, 0.892, 14.112], [1.52, 0.875, 10.966], [-1.555, 4.475, 11.575], [-1.554, 4.476, 13.49], [-0.005, 3.58, 14.111], [-0.035, 3.564, 10.972], [3.101, 1.801, 11.577], [3.07, 1.815, 13.531], [4.66, 0.899, 14.133], [4.686, 0.918, 10.946], [1.561, 4.472, 11.57], [1.556, 4.437, 13.527], [3.109, 3.587, 14.131], [3.142, 3.601, 10.881], [0.008, 1.794, 16.637], [0.005, 1.792, 18.529], [1.551, 0.894, 19.136], [1.548, 0.894, 16.012], [0.002, 1.792, 21.637], [0.033, 1.811, 23.532], [1.55, 0.895, 24.159], [1.55, 0.892, 21.036], [-1.55, 4.479, 16.626], [-1.55, 4.48, 18.519], [-0.005, 3.581, 19.128], [-0.002, 3.581, 16.015], [-1.552, 4.478, 21.649], [-1.552, 4.476, 23.555], [-0.008, 3.578, 24.171], [-0.038, 3.564, 21.017], [3.094, 1.793, 16.634], [3.096, 1.791, 18.527], [4.652, 0.899, 19.124], [4.655, 0.896, 16.085], [3.098, 1.792, 21.637], [3.067, 1.812, 23.532], [4.652, 0.903, 24.181], [4.652, 0.935, 21.02], [1.549, 4.47, 16.638], [1.55, 4.474, 18.535], [3.106, 3.581, 19.126], [3.104, 3.584, 16.026], [1.551, 4.475, 21.646], [1.551, 4.438, 23.594], [3.108, 3.578, 24.174], [3.139, 3.564, 21.015], [0.007, 1.794, 26.683], [0.005, 1.793, 28.573], [1.547, 0.891, 29.18], [1.55, 0.896, 26.06], [-1.55, 4.478, 26.671], [-1.549, 4.479, 28.563], [-0.005, 3.581, 29.179], [-0.003, 3.579, 26.067], [3.093, 1.792, 26.688], [3.096, 1.79, 28.581], [4.655, 0.896, 29.165], [4.652, 0.897, 26.132], [1.549, 4.468, 26.681], [1.548, 4.472, 28.577], [3.105, 3.584, 29.169], [3.103, 3.578, 26.072]]}, "run_times": ["r²SCAN+rVV10 relaxation of a strained layer in VASP, 2 runs (32 atoms): 736 to 1,383 s each on 16 vCPUs (AMD EPYC, Intel Xeon).", "r²SCAN and HSE06 levels of a strained layer in VASP, 2 runs (32 atoms): 827 to 2,197 s each on 16 vCPUs (AMD EPYC, Intel Xeon).", "r²SCAN levels of a strained layer, without and with spin–orbit coupling, in VASP, 2 runs (32 atoms): 411 to 943 s each on 16 vCPUs (Intel Xeon).", "r²SCAN relaxation of the superlattice in VASP, 2 runs (96 atoms): 513 to 1,343 s each on 60 vCPUs (AMD EPYC)."]}